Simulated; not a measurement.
{"formula": "FeGaSbO6", "space_group": "C2/c", "property": "relaxed structure and formation energy", "method": {"name": "r²SCAN+U (U = 2.5 eV on Fe)", "program": "dft", "known_error": "On oxides and halides with a U in our tests, it missed measured formation enthalpies by 0.03 eV per atom and volumes by 1% on average. Its competing phases and elements may have used any of our builds. Put on one zero, their energies agreed within 0.13 meV per atom in nine of ten, but about one magnetic run in fifty ended in another state."}, "notes": ["A learned potential took the relaxation's first steps, and DFT finished it. No distortion of lower symmetry was looked for, except any that an order of spins or orbitals brings, so the crystal may be unstable against one.", "The values with spin–orbit coupling rest on a further run, with no atom moved and the spins started along c. All the others leave it out.", "The hull is built from a list of measured and predicted phases of these elements, in the same method. Most of those were relaxed by a learned potential and then loosely by DFT, which in a few left the potential's cell as it was.", "The energies of the metals with a U, and of O₂, F₂ and Cl₂, each have a shift that is fitted to measured formation enthalpies.", "A label such as O1 counts that element's sites, in the structure's order.", "Our list of phases has no other structure of this formula, so none was compared.", "In our tests on oxides, the gap in r²SCAN with a U missed measured ones by 0.5 eV on average, and was about as often too wide as too narrow.", "r²SCAN+U can choose the wrong magnetic order, or give one to a crystal that really has none."], "structure": {"cell": {"a": 5.164, "b": 8.762, "c": 8.552, "beta": 94.08}, "sites": [["Fe", "4a", 0, 0, 0], ["Ga", "4e", 0, 0.3281, 0.25], ["Sb", "4e", 0, 0.672, 0.25], ["O", "8f", 0.1356, 0.4998, 0.1171], ["O", "8f", 0.1625, 0.1663, 0.1312], ["O", "8f", 0.1655, 0.1657, 0.6324]], "relaxed_in": "r²SCAN+U (U = 2.5 eV on Fe)", "before_relaxation": {"source": "a calculated one from the Alexandria database", "space_group": "P-31c", "cell": {"a": 5.15, "c": 8.688}, "sites": [["Fe", "2b", 0, 0, 0], ["Ga", "2c", "1/3", "2/3", 0.25], ["Sb", "2d", "2/3", "1/3", 0.25], ["O", "12i", 0.001, 0.3391, 0.1279]]}}, "values": {"formation_energy_eV_per_atom": -1.56, "energy_above_hull_meV_per_atom": 178, "band_gap_eV": 0.54, "gap_is_direct": false, "least_direct_gap_eV": 0.67, "density_g_per_cm3": 5.91, "volume_Å3_per_atom": 10.72, "magnetic_order": "ferrimagnetic", "kind_of_order_is_decided_in_this_method": true, "net_moment_μB_per_formula_unit": 1.0, "formation_energy_with_spin_orbit_eV_per_atom": -1.555, "band_gap_with_spin_orbit_eV": 0.54, "dimensions_of_bonding": 3, "is_polar": false, "nearest_neighbours_Å": {"Ga–O": 1.94, "Sb–O": 1.95, "Fe–O": 1.99}, "neighbours": {"Fe": "6 O (2 at 1.99, 2 at 2.00 and 2 at 2.19 Å) [FeO₆ octahedron, uneven bonds, angles 85 to 95°]", "Ga": "6 O (2 at 1.94, 2 at 1.97 and 2 at 2.04 Å) [GaO₆ octahedron, angles 84 to 99°]", "Sb": "6 O (2 at 1.95, 2 at 1.97 and 2 at 2.04 Å) [SbO₆ octahedron, angles 83 to 99°]", "O1": "1 Ga at 2.04 Å, 1 Sb at 2.04 Å and 1 Fe at 2.19 Å", "O2": "1 Sb at 1.95 Å, 1 Ga at 1.97 Å and 1 Fe at 1.99 Å", "O3": "1 Ga at 1.94 Å, 1 Sb at 1.97 Å and 1 Fe at 2.00 Å"}, "shortest_distances_of_other_pairs_Å": {"Ga–Sb": 2.92, "Fe–Ga": 3.57, "Fe–Sb": 3.57}, "lowest_mixture_of_other_formulas": [{"formula": "GaSbO4", "space_group": "I4_1md", "share_of_atoms": 0.667, "formation_energy_eV_per_atom": -1.896, "structure_is_from": "OQMD"}, {"formula": "Fe2O3", "space_group": "R-3c", "share_of_atoms": 0.278, "formation_energy_eV_per_atom": -1.703, "structure_is_from": "the Materials Project"}, {"formula": "O2", "share_of_atoms": 0.056}], "energy_above_that_mixture_meV_per_atom": 178}, "notes_on_the_results": {"notes": ["The crystal's relaxation began in space group P-31c with 18 atoms in the primitive cell, and didn't keep that symmetry.", "Through its 6 O, Fe shares corners with 6 Ga and 6 Sb. Through its 6 O, Ga shares edges with 3 Sb, and corners with 6 Fe. Through its 6 O, Sb shares edges with 3 Ga, and corners with 6 Fe.", "The formation energy is relative to Fe's fitted energy, α-Ga, rhombohedral Sb and O₂'s fitted energy.", "Occupations of the d shells' natural orbitals, out of 1 for each spin, with U = 2.5 eV on Fe: Fe, majority 1.00, 0.99 × 4 and minority 0.26, 0.20, 0.11, 0.08, 0.06.", "The band gap is indirect, from the zone-boundary point k = (0.5, 0.5, −0.5) to the zone-boundary point k = (0, 0, 0.5). Both edges of the gap belong to the minority spin. The least direct gap within one spin lies at a point near k = (0.2, 0.02, 0.28). Here k is in the reciprocal axes of the conventional cell."]}, "run_times": {"relaxation_and_ground_state": ["The learned potential PET-OMat, first guess at the structure, which DFT may not use (18 atoms): 9 s on 4 vCPUs (AMD EPYC).", "r²SCAN+U single point, 5 runs (18 atoms): from 9 s (48 k-points, spin-polarised) to 19 s (75 k-points, spin-polarised) on 4 vCPUs (AMD EPYC), summing to 66 s.", "r²SCAN+U single point, 20 runs (spin-polarised): from 9 s (18 atoms, 192 k-points, light settings) to 2.3 min (36 atoms, 300 k-points) on 16 vCPUs (AMD EPYC), summing to 11 min.", "r²SCAN+U search for the lowest filling of the orbitals (18 atoms, 18 k-points, spin-polarised, light settings): 21 s on 4 vCPUs (AMD EPYC).", "r²SCAN+U relaxation, 5 runs (spin-polarised): from 28 s (18 atoms, 320 k-points, 6 steps) to 3.1 min (36 atoms, 300 k-points, 8 steps) on 16 vCPUs (AMD EPYC), summing to 7.0 min.", "r²SCAN+U single point with band energies, 4 runs (18 atoms, spin-polarised): from 14 s (75 k-points, bands at 17 k-points) to 45 s (196 k-points, bands at 388 k-points) on 16 vCPUs (AMD EPYC), summing to 1.7 min.", "r²SCAN+U+SOC single point with band energies (18 atoms, 75 k-points, bands at 17 k-points): 32 s on 16 vCPUs (AMD EPYC).", "Together these used 5.6 vCPU-hours."]}}